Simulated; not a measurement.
{"formula": "Y2ZnPtO6", "space_group": "P2_1/c", "property": "relaxed structure and formation energy", "method": {"name": "r²SCAN", "program": "dft", "known_error": "On oxides and halides in our tests, it missed measured formation enthalpies by 0.07 eV per atom and volumes by 1% on average. Its competing phases and elements may have used any of our builds. Put on one zero, their energies agreed within 0.13 meV per atom in nine of ten, but about one magnetic run in fifty ended in another state."}, "notes": ["A learned potential took the relaxation's first steps, and DFT finished it. No distortion of lower symmetry was looked for, except any that an order of spins or orbitals brings, so the crystal may be unstable against one.", "The values with spin–orbit coupling rest on a further run, with no atom moved. All the others leave it out.", "The hull is built from a list of measured and predicted phases of these elements, in the same method. Most of those were relaxed by a learned potential and then loosely by DFT, which in a few left the potential's cell as it was.", "In our tests the cohesive energies of 22 transition metals missed by 0.4 eV per atom on average, and a compound carries its elements' errors in proportion.", "A label such as O1 counts that element's sites, in the structure's order.", "Our list of phases has no other structure of this formula, so none was compared.", "The gap of an oxide of Zn, Cd, In or tetravalent Sn in r²SCAN is often half the real one."], "values": {"formation_energy_eV_per_atom": -2.488, "energy_above_hull_meV_per_atom": 43, "cohesive_energy_eV_per_atom": 5.73, "band_gap_eV": 2.25, "gap_is_direct": false, "least_direct_gap_eV": 2.29, "density_g_per_cm3": 7.66, "volume_Å3_per_atom": 11.59, "magnetic_order": "none", "formation_energy_with_spin_orbit_eV_per_atom": -2.497, "band_gap_with_spin_orbit_eV": 2.2, "least_direct_gap_with_spin_orbit_eV": 2.2, "dimensions_of_bonding": 3, "is_polar": false, "nearest_neighbours_Å": {"Pt–O": 2.02, "Zn–O": 2.06, "Y–O": 2.24}, "neighbours": {"Y": "8 O at 2.24 to 2.70 Å [1 more O at 3.27 Å]", "Zn": "6 O (2 at 2.06, 2 at 2.09 and 2 at 2.10 Å) [ZnO₆ octahedron, angles 86 to 94°]", "Pt": "6 O (2 at 2.02 and 4 at 2.03 Å) [PtO₆ octahedron, angles 87 to 93°]", "O1": "1 Pt at 2.02 Å, 1 Zn at 2.06 Å and 2 Y at 2.24 and 2.28 Å", "O2": "1 Pt at 2.03 Å, 1 Zn at 2.09 Å and 3 Y (1 at 2.27, 1 at 2.50 and 1 at 2.70 Å)", "O3": "1 Pt at 2.03 Å, 1 Zn at 2.10 Å and 3 Y (1 at 2.29, 1 at 2.49 and 1 at 2.70 Å)"}, "shortest_distances_of_other_pairs_Å": {"Y–Zn": 3.08, "Y–Pt": 3.08, "Y–Y": 3.74, "Zn–Pt": 3.82}, "lowest_mixture_of_other_formulas": [{"formula": "Y2Pt2O7", "space_group": "Fd-3m", "share_of_atoms": 0.55, "formation_energy_eV_per_atom": -2.247, "structure_is_from": "the Materials Project"}, {"formula": "Y2O3", "space_group": "Ia-3", "share_of_atoms": 0.25, "formation_energy_eV_per_atom": -3.871, "structure_is_from": "the Materials Project"}, {"formula": "ZnO", "space_group": "P6_3mc", "share_of_atoms": 0.2, "formation_energy_eV_per_atom": -1.636, "structure_is_from": "the Materials Project"}], "energy_above_that_mixture_meV_per_atom": 43}, "structure": {"cell": {"a": 5.311, "b": 5.719, "c": 9.277, "beta": 124.66}, "sites": [["Y", "4e", 0.273, 0.0772, 0.7495], ["Zn", "2a", 0, 0, 0], ["Pt", "2d", 0.5, 0, 0.5], ["O", "4e", 0.1281, 0.0485, 0.2529], ["O", "4e", 0.2481, 0.6895, 0.0599], ["O", "4e", 0.3823, 0.1968, 0.0618]], "relaxed_in": "r²SCAN", "before_relaxation": {"source": "a guess, made by putting other elements into another crystal's structure, and relaxing or resizing it with learned potentials", "space_group": "P2_1/c", "cell": {"a": 5.317, "b": 5.714, "c": 9.288, "beta": 124.67}, "sites": [["Y", "4e", 0.2736, 0.0777, 0.7496], ["Zn", "2a", 0, 0, 0], ["Pt", "2d", 0.5, 0, 0.5], ["O", "4e", 0.1285, 0.0467, 0.253], ["O", "4e", 0.248, 0.6889, 0.06], ["O", "4e", 0.3817, 0.1954, 0.0605]]}}, "notes_on_the_results": {"notes": ["Through its 8 O, Y shares faces with 1 Zn and 1 Pt, edges with 4 Y, 2 Zn and 2 Pt, and corners with 6 Y, 1 Zn and 1 Pt. Through its 6 O, Zn shares faces with 2 Y, edges with 4 Y, and corners with 2 Y and 6 Pt. Through its 6 O, Pt shares faces with 2 Y, edges with 4 Y, and corners with 2 Y and 6 Zn.", "The formation energy is relative to hcp Y (ferromagnetic in r²SCAN, unlike the real metal; the moments lower that metal by about 40 meV per Y atom), hcp Zn, fcc Pt and O₂ molecules.", "The relaxed crystal is itself among the listed phases, one built by analogy with a form of Gd₂ZnPtO₆.", "No moments survive from a start with parallel spins.", "The band gap is indirect, from Γ to the zone-boundary point k = (0.5, 0.5, −0.5). The least direct gap lies at the zone-boundary point k = (0.5, 0.5, −0.5). Here k is in the reciprocal axes of the conventional cell."]}, "run_times": {"relaxation_and_ground_state": ["The learned potential PET-MAD, first guess at the structure, which DFT may not use (20 atoms): 10 s on 4 vCPUs (Intel Xeon).", "r²SCAN single point, 2 runs (20 atoms): 10 s (24 k-points) and 18 s (36 k-points, spin-polarised) on 4 vCPUs (AMD EPYC).", "r²SCAN single point (20 atoms, 168 k-points): 12 s on 16 vCPUs (AMD EPYC).", "r²SCAN relaxation (20 atoms, 36 k-points, 4 steps): 8 s on 16 vCPUs (AMD EPYC).", "r²SCAN single point with band energies (20 atoms, 36 k-points, bands at 99 k-points): 8 s on 16 vCPUs (AMD EPYC).", "r²SCAN single point with band energies (20 atoms, 36 k-points, bands at 10 k-points): 12 s on 4 vCPUs (AMD EPYC).", "r²SCAN+SOC single point with band energies (20 atoms, 24 k-points, bands at 13 k-points): 9 s on 16 vCPUs (AMD EPYC).", "Together these used 13 vCPU-minutes."]}}